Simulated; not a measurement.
{"formula": "Mo3Al", "space_group": "Pm-3n", "property": "relaxed structure and ground state", "method": {"name": "PBEsol", "program": "dft", "in_general": "The crystal is relaxed with density functional theory in a plane-wave PAW code, using PBEsol, a GGA functional, with spin. DFT starts from a learned potential's guess (PET-MAD or PET-OMat) where that lies near the starting structure, and from the starting structure too where the guess goes far. A few collinear magnetic orders are tried wherever a moment survives, and the relaxation keeps the starting symmetry unless such an order lowers it. All this is at 0 K, for perfectly ordered crystals, without zero-point energy, spin–orbit coupling, a Hubbard U or long-range dispersion forces."}, "values": {"volume_Å3_per_atom": 14.88, "density_g_per_cm3": 8.78, "formation_energy_eV_per_atom": -0.24, "band_gap_eV": 0.0, "magnetic_order": "none"}, "structure": {"cell": {"a": 4.919}, "sites": [["Mo", "6c", 0.25, 0, 0.5], ["Al", "2a", 0, 0, 0]], "relaxed_in": "PBEsol", "starting_structure": "a calculated one from the Materials Project", "before_relaxation": {"space_group": "Pm-3n", "cell": {"a": 4.951}, "sites": [["Mo", "6c", 0.25, 0, 0.5], ["Al", "2a", 0, 0, 0]]}}, "notes_on_the_results": {"notes": ["Relaxed Mo₃Al: space group Pm-3n, 8 atoms in the primitive cell, 14.88 Å³ per atom, 8.78 g/cm³", "Neighbours: Mo has 10 Mo (2 at 2.46 and 8 at 3.01 Å) and 4 Al at 2.75 Å. Al has 12 Mo at 2.75 Å [icosahedron].", "Formation energy: −0.240 eV per atom, from bcc Mo (space group Im-3m) and fcc Al (space group Fm-3m).", "Magnetism: no moments. No lower state came from starting with parallel spins.", "Band gap (PBEsol): none, so it is a metal. The density of states at the Fermi level, averaged over about 0.1 eV, is 0.42 per eV per atom."]}, "run_times": {"this_calculation": ["PBEsol single point, 5 runs (8 atoms): from 6 s (256 k-points, light settings) to 11 s (5×5×5 k-mesh, spin-polarised) on 4 vCPUs (Intel Xeon), summing to 42 s.", "PBEsol relaxation (8 atoms, 500 k-points, 5 steps): 13 s on 4 vCPUs (Intel Xeon).", "PBEsol single point with band energies (8 atoms, 500 k-points, bands at 85 k-points): 12 s on 4 vCPUs (Intel Xeon).", "Together these used 4.5 vCPU-minutes."]}}